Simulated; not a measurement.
{"formula": "Li7N2I", "space_group": "R3m", "property": "effective masses", "method": {"name": "r²SCAN without spin–orbit coupling or phonons, as the bare bands' conductivity masses, averaged over each edge's carriers at 300 K", "program": "The DFT code and BoltzTraP2 26.3.1", "known_error": "We have no test on bands as narrow as its holes', whose masses depend strongly on the functional, and whose real carriers often hop as small polarons, while in our tests the electrons' masses of 12 semiconductors were 8% off HSE06's."}, "notes": ["A carrier's mass is the harmonic mean over directions.", "The distance to the next band is the least at one k-point, among the states within 0.1 eV of the edge.", "A density-of-states mass gives the effective density of states at 300 K, and can lie under the conductivity mass where a band isn't parabolic.", "Coordinates of k are in the reciprocal axes of the conventional cell.", "The remaining notes are on the crystal's structure and ground state.", "The gap in r²SCAN is typically 20 to 30% too narrow, by our tests."], "structure": {"cell": {"a": 7.303, "c": 17.877}, "sites": [["Li", "3a", 0, 0, 0], ["Li", "3a", 0, 0, 0.1153], ["Li", "9b", 0.1154, 0.8846, 0.4137], ["Li", "9b", 0.1416, 0.8584, 0.1784], ["Li", "9b", 0.1721, 0.8279, 0.7266], ["Li", "9b", 0.2128, 0.7872, 0.9629], ["N", "3a", 0, 0, 0.2277], ["N", "9b", 0.154, 0.846, 0.0646], ["I", "3a", 0, 0, 0.6015], ["I", "3a", 0, 0, 0.8413]], "relaxed_in": "r²SCAN", "starting_structure": "a calculated one from the Materials Project"}, "values": {"electron_mass_mₑ": 0.35, "electron_masses_by_direction_mₑ": {"in the ab plane": 0.37, "along c": 0.32}, "electron_density_of_states_mass_mₑ": 0.34, "effective_density_of_conduction_states_at_300_K_per_cm3": 5e+18, "conduction_bottom_at": "Γ", "distance_to_the_next_conduction_band_eV": 1.76, "hole_mass_mₑ": 31, "hole_masses_by_direction_mₑ": {"in the ab plane": 29, "along c": 38}, "hole_density_of_states_mass_mₑ": 27, "effective_density_of_valence_states_at_300_K_per_cm3": 3.6e+21, "valence_top_at": "near k = (0.3, 0.4, 0.5)", "distance_to_the_next_valence_band_eV": 0.0}, "ground_state": {"method": "r²SCAN", "program": "dft", "energy_above_hull_meV_per_atom": 1, "magnetic_order": "none"}, "notes_on_the_results": {"notes": ["The valence band comes within 0.02 eV of its top at a point near k = (0.3, 0.39, 0.51) too.", "The remaining notes are on the crystal's structure and ground state.", "The crystal's relaxation began in space group Cm with 20 atoms in the primitive cell, and ended within 0.03 Å of the higher symmetry of space group R3m."]}, "run_times": {"this_property": ["r²SCAN single point with band energies, 6 runs (20 atoms, 48 k-points): from 6 s (bands at 57 k-points) to 25 s (bands at 320 k-points) on 16 vCPUs (AMD EPYC), summing to 89 s.", "r²SCAN single point with band energies (20 atoms, 48 k-points, bands at 1 k-point): 16 s on 4 vCPUs (Intel Xeon).", "BoltzTraP2, band interpolation and Boltzmann transport (20 atoms, 6 bands, 553 irreducible k-points): 21 s on 4 vCPUs (Intel Xeon).", "Together these used 26 vCPU-minutes."]}}